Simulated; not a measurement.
{"formula": "CaRh4Ge2", "space_group": "P4_2/mnm", "property": "relaxed structure and formation energy", "method": {"name": "r²SCAN", "program": "dft", "known_error": "On alloys and other crystals with few anions or none in our tests, it missed measured formation enthalpies by 0.05 eV per atom and volumes by 1.5% on average. Its competing phases and elements may have used any of our builds. Put on one zero, their energies agreed within 0.13 meV per atom in nine of ten, but about one magnetic run in fifty ended in another state."}, "notes": ["A learned potential took the relaxation's first steps, and DFT finished it. No distortion of lower symmetry was looked for, except any that an order of spins or orbitals brings, so the crystal may be unstable against one.", "The hull is built from a list of measured and predicted phases of these elements, in the same method. Most of those were relaxed by a learned potential and then loosely by DFT, which in a few left the potential's cell as it was.", "In our tests the cohesive energies of 22 transition metals missed by 0.4 eV per atom on average, and a compound carries its elements' errors in proportion.", "The states at the Fermi level are averaged over about 0.1 eV.", "The formation energy is relative to fcc Ca, fcc Rh and diamond Ge.", "Our list of phases has no other structure of this formula, so none was compared."], "structure": {"cell": {"a": 7.685, "c": 3.851}, "sites": [["Ca", "2a", 0, 0, 0], ["Rh", "8i", 0.1582, 0.5763, 0], ["Ge", "4f", 0.2726, 0.2726, 0]], "relaxed_in": "r²SCAN", "before_relaxation": {"source": "a calculated one from the Alexandria database", "space_group": "P4_2/mnm", "cell": {"a": 7.738, "c": 3.9}, "sites": [["Ca", "2a", 0, 0, 0], ["Rh", "8i", 0.1586, 0.5772, 0], ["Ge", "4f", 0.2733, 0.2733, 0]]}}, "values": {"formation_energy_eV_per_atom": -0.627, "energy_above_hull_meV_per_atom": 49, "cohesive_energy_eV_per_atom": 5.14, "band_gap_eV": 0.0, "states_at_fermi_level_per_eV_per_atom": 0.62, "unenhanced_sommerfeld_coefficient_mJ_per_K2_per_mol_of_atoms": 1.46, "density_g_per_cm3": 8.72, "volume_Å3_per_atom": 16.25, "magnetic_order": "none", "dimensions_of_bonding": 3, "is_polar": false, "nearest_neighbours_Å": {"Rh–Ge": 2.49, "Ca–Ge": 2.96}, "neighbours": {"Ca": "6 Ge (2 at 2.96 and 4 at 3.13 Å) and 12 Rh (8 at 3.31 and 4 at 3.48 Å)", "Rh": "3 Ge (1 at 2.49 and 2 at 2.50 Å), 6 Rh (1 at 2.70, 4 at 2.71 and 1 at 2.89 Å) and 3 Ca (2 at 3.31 and 1 at 3.48 Å)", "Ge": "6 Rh (2 at 2.49 and 4 at 2.50 Å) and 3 Ca (1 at 2.96 and 2 at 3.13 Å)"}, "shortest_distances_of_other_pairs_Å": {"Ca–Ca": 3.85, "Ge–Ge": 3.85}, "lowest_mixture_of_other_formulas": [{"formula": "Ca5Rh19Ge12", "space_group": "P-62m", "share_of_atoms": 0.857, "formation_energy_eV_per_atom": -0.751, "structure_is_by_analogy": true}, {"formula": "CaRh2", "space_group": "P6_3/mmc", "share_of_atoms": 0.071, "formation_energy_eV_per_atom": -0.448, "structure_is_by_analogy": true}, {"formula": "Rh", "share_of_atoms": 0.071}], "energy_above_that_mixture_meV_per_atom": 49}, "notes_on_the_results": {"notes": ["The relaxed crystal is itself among the listed phases, one from Alexandria.", "No lower state came from starting with parallel or opposed spins."]}, "run_times": {"relaxation_and_ground_state": ["The learned potential PET-MAD, first guess at the structure, which DFT may not use (14 atoms): 14 s on 4 vCPUs (AMD EPYC).", "r²SCAN single point, 7 runs (14 atoms): from 12 s (160 k-points, light settings) to 28 s (160 k-points, spin-polarised, light settings) on 4 vCPUs (AMD EPYC), summing to 2.5 min.", "r²SCAN single point, 5 runs (spin-polarised, light settings): from 9 s to 23 s (both of those: 14 atoms, 160 k-points) on 16 vCPUs (AMD EPYC), summing to 70 s.", "r²SCAN relaxation (14 atoms, 160 k-points, 6 steps): 8 s on 16 vCPUs (AMD EPYC).", "r²SCAN single point with band energies (14 atoms, 192 k-points, bands at 119 k-points): 16 s on 16 vCPUs (AMD EPYC).", "Together these used 36 vCPU-minutes."]}}